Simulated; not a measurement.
{"property": "XPS core-level shifts at a defect", "host": "In₀.₅Ga₀.₅As, with In and Ga in alternate (001) planes (the real alloy is mostly random)", "formula": "InGaAs2", "space_group": "P-4m2", "defect": "an interstitial As", "symbol": "As_i(+1)", "charge": 1, "series": ["Core-level shifts of the host's atoms around native defects in In₀.₅Ga₀.₅As, with In and Ga in alternate (001) planes (the real alloy is mostly random)"], "method": "Every value is calculated by DFT, and not measured, in the plane-wave PAW program VASP 6.6.1. The cell has 216 sites, on a lattice from r²SCAN in our DFT code, with one mean-value k-point, a cutoff of 410 eV, a finer grid for the density than usual and the PAW files As_GW, Ga_GW and In. The Ga that gets a hole has Ga_d_GW instead, whose d shell is in the valence, both with the hole and without, but not in the relaxation or the table of atoms. The In that gets a hole has In_d instead, whose d shell is in the valence, both with the hole and without, but not in the relaxation or the table of atoms. The start is the lowest state of this charge in an earlier search of many sites, shapes and spins, in r²SCAN and HSE06. Its relaxation is in the meta-GGA r²SCAN, as a closed shell. That state's bonds, charges and core levels are used to choose at most three atoms, within 5.5 Å of the defect. On that structure, r²SCAN, the screened hybrid HSE06 and the GGA PBEsol give each one's binding energy as the difference of two total energies (ΔSCF), without and with a whole core hole. Its electron leaves the cell, the valence electrons relax, and the atoms and the other core electrons are held. The hole has no spin, and there is no spin–orbit coupling. Such an energy holds a constant of the PAW file, so only its shift is given, from a reference in the same supercell. Our own code aligns each cell with the perfect one by its far atoms' core levels, and takes out the potential of a charged defect's images, as Kumagai and Oba's point charges (Phys. Rev. B 89, 195205) in the crystal's calculated static permittivity. Bader charges are from critic2, with the smooth valence density summed in the whole density's basins, so they can differ from all-electron ones. The warm-ups start from neutral atoms' density, which in a charged cell draws a harmless warning from VASP's mixer (BRMIX).", "definitions": "A positive shift is to a higher binding energy. It's that between two peaks of one sample, with one Fermi level, in the limit of few defects. A defect that moves the Fermi level also moves all the peaks together, which isn't counted. A charged defect's own potential is counted, with no screening by free carriers or by a nearby defect of the other sign. The initial-state part is from the Kohn–Sham core level in the ground state, and the screening part is the rest, which is negative where the electrons screen the hole better than at the reference. The final state is the one that an SCF with a closed shell reached, and there are no satellites, widths or intensities. Few atoms lie beside a dilute defect, so a shift doesn't show that its peak could be seen. A small v is a vacancy.", "lab_check": "This method missed its lab check, whose mark was a mean miss of 25%. On 36 shifts of a host's atom with one or two known bonds changed, r²SCAN's mean miss was 0.63 eV, or 56% of the measured shifts' mean size (59% in HSE06 and 52% in PBEsol). Of the 34 that were measured at 0.3 eV or more, it gave 33 the right sign and 1 almost no shift, but it gave the smaller shift of Si–H in silicon the wrong sign. All are lines of O, C, Si, Ge or As, so no metal's line was checked, and none was measured at a lone defect in a bulk crystal. They are of the same bond at a surface, at an interface or in a film, where its strain, screening and charge differ. Our shift was too large in 13 of the 14 where our defect was charged (mostly O–H), and too small in 15 of the 22 where it was neutral. On 6 shifts between two forms of a guest, mostly in heavily doped or implanted samples, r²SCAN's mean miss was 2.55 eV (89%), with every sign right. Most of that miss is from two shifts in SiO₂ between forms of opposite charge, which it made about 2.5 times too large.", "known_error": "In our tests in r²SCAN, a cell about twice as large moved 35 shifts at 16 charged defects by a mean 0.02 eV (1.5% of their mean size) and at most 0.08, and 12 shifts at 6 neutral ones by a mean 0.04 eV (6%) and at most 0.15, at a deep defect in silicon. A cutoff of 600 eV with harder PAW files for the light elements moved 20 shifts by a mean 0.01 eV (0.7%). Like atoms' core levels in the perfect cells differ by up to 0.04 eV, and mostly by under 0.01, so a shift of under 0.1 eV means little. Searching 47 defects again, with three times the random moves, found a state that was over 0.1 eV lower at 5 of their 154 stable charges (3%), all in oxides.", "notes": ["With one k-point, atoms that should be alike beside a deep defect in silicon can differ in their places and shifts, and the most shifted of them is the one given. This host's narrow gap probably gives it the same error.", "This PAW file for As freezes the shallow 3d shell that holds the hole, which can put its shifts off, above all beside O or F. "], "lines": [{"line": "As 3d", "atom": "As2", "which": "part of the defect itself, on no site of As's own or sharing one", "neighbours_in_r²SCAN": "1 Ga at 2.33 Å and 2 As at 2.44 Å", "Bader_charge_in_r²SCAN_e": -0.2, "against": "the line of As in the perfect crystal", "shift_eV": {"r²SCAN": 0.65, "HSE06": 0.65, "PBEsol": 0.55}, "agreement_between_methods": "The three methods agree on the sign. They span 0.10 eV, or 16% of their mean size.", "parts_in_r²SCAN_eV": {"initial_state": 0.62, "screening": 0.03}, "alignment_and_images_included_in_r²SCAN_eV": 0.2, "reference_sites_in_r²SCAN": [{"neighbours": "2 Ga at 2.48 Å and 2 In at 2.63 Å", "Bader_charge_e": -0.69}]}, {"line": "Ga 2p", "atom": "Ga1", "which": "part of the defect itself, on no site of Ga's own or sharing one", "neighbours_in_r²SCAN": "3 As at 2.33 to 2.39 Å", "Bader_charge_in_r²SCAN_e": 0.58, "against": "the line of Ga in the perfect crystal", "shift_eV": {"r²SCAN": 0.42, "HSE06": 0.47, "PBEsol": 0.36}, "agreement_between_methods": "The three methods agree on the sign. They span 0.11 eV, or 26% of their mean size.", "parts_in_r²SCAN_eV": {"initial_state": 0.51, "screening": -0.09}, "alignment_and_images_included_in_r²SCAN_eV": 0.2, "reference_sites_in_r²SCAN": [{"neighbours": "4 As at 2.48 Å", "Bader_charge_e": 0.68}]}, {"line": "In 3d", "atom": "In17", "which": "of the In at and around the defect, the one with the largest initial-state shift, which is on or near a site of its own, 4.1 Å from the nearest part of the defect", "neighbours_in_r²SCAN": "4 As at 2.63 to 2.69 Å", "Bader_charge_in_r²SCAN_e": 0.7, "against": "the line of In in the perfect crystal", "shift_eV": {"r²SCAN": 0.32, "HSE06": 0.34, "PBEsol": 0.28}, "agreement_between_methods": "The three methods agree on the sign. They span 0.06 eV, or 19% of their mean size.", "parts_in_r²SCAN_eV": {"initial_state": 0.35, "screening": -0.03}, "alignment_and_images_included_in_r²SCAN_eV": 0.19, "reference_sites_in_r²SCAN": [{"neighbours": "4 As at 2.63 Å", "Bader_charge_e": 0.71}]}], "structure_in_r²SCAN": {"shape": "One Ga lies between the sites, with 3 As at 2.33 to 2.39 Å. One As lies between the sites, with 1 Ga at 2.33 Å and 2 As at 2.44 Å. A 4-fold site of Ga is empty, 1.03 Å from the Ga and 1.45 Å from the As. Those two atoms are 2.33 Å apart.", "largest_force_eV_per_Å": 0.02, "triplet_above_the_closed_shell_at_this_structure_and_k_point_eV": 1.2, "primitive_cell_Å": ["4.1530 0.0000 0.0000", "0.0000 4.1530 0.0000", "0.0000 0.0000 5.9224"], "supercell_matrix": [[3, -3, 0], [3, 3, 0], [0, 0, 3]], "nearest_image_Å": 17.6}, "run_times": ["r²SCAN relaxation in VASP, with core levels and a triplet's single point (217 atoms): 1,451 s on 16 vCPUs (AMD EPYC).", "r²SCAN relaxation of the perfect cell in VASP, with core levels (216 atoms): 1,506 s on 16 vCPUs (AMD EPYC).", "r²SCAN single point in VASP, and its Bader charges in critic2, 2 runs (216 to 217 atoms): 931 to 1,047 s each on 16 vCPUs (AMD EPYC, Intel Xeon).", "r²SCAN single points without a core hole and with each, in VASP, from a semilocal warm-up, 6 runs (216 to 217 atoms): 770 to 2,804 s each on 16 vCPUs (AMD EPYC).", "HSE06 single point without a core hole, in VASP, from a semilocal warm-up, 6 runs (216 to 217 atoms): 2,165 to 3,455 s each on 16 vCPUs (AMD EPYC, Intel Xeon).", "HSE06 single point with a core hole, in VASP, from a semilocal warm-up, 6 runs (216 to 217 atoms): 2,270 to 3,336 s each on 16 vCPUs (AMD EPYC).", "PBEsol single points without a core hole and with each, in VASP, from a semilocal warm-up, 6 runs (216 to 217 atoms): 514 to 1,661 s each on 16 vCPUs (AMD EPYC, Intel Xeon).", "PBEsol single point without a core hole, in VASP, from a semilocal warm-up (216 atoms): 262 s on 16 vCPUs (AMD EPYC)."]}